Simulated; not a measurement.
{"series": "Interstitials in the middle of the oxide, in a stack of amorphous Al₂O₃ between W(110) electrodes with 6.2 more O per nm², by the element", "what_changes": "the element", "about": "These values are gathered from the members' own records, and the series may have further members that aren't given here. A pair of members is compared in the methods that have both. The methods disagree on it if two put it in opposite orders, each by more than any stated margin, and it's otherwise too close to tell if one is within that margin. Signs are counted likewise. A percentage is null where the mean size is within the margin. Agreement between methods doesn't show that they're right.", "quantities": [{"quantity": "the formation energy at the electrode's Fermi level, with atoms from their elements, in eV", "methods_and_checks": ["Plane-wave PAW DFT, with waves that fade out about a cutoff of 510 eV and end at 561, a shifted 2×2×1 k-mesh and 0.2 eV of Gaussian smearing, extrapolated to none. The meta-GGA r²SCAN relaxed all the atoms, and so did the screened hybrid HSE06 for a defect that was put over 3.5 Å into the oxide. The other values, with the meta-GGA LAK's and the GGA PBEsol's, are single points on r²SCAN's structures. Each functional's last run had a search for lower electronic states, and a free spin unless a note says otherwise. A hybrid gives the oxide the widest gap of these, and is the least suited to the metal. Against 10 measured barriers for electrons, in stacks with stoichiometric interfaces, HSE06 was 1.34 eV off on average (42% of their size), mostly too low. That failed our check, as it did no better between like cases than predicting no change. Against 8 measured barriers for electrons, in stacks with oxidised interfaces, HSE06 was 0.80 eV off on average (25% of their size), mostly too low. That failed our check, as it did no better between like cases than predicting no change. A defect's shift of the barrier had the measured sign in 9 of 9 cases in HSE06, as a median over sites, though 7 of those medians were under 0.1 eV. No formation energy or size of a shift was checked. The cell is neutral, so any charge on the defect comes from the electrodes, whose Fermi level sets it. Every value is for this cell's 8.8 × 10¹³ defects per cm², with no correction to a lone defect. Inside the oxide that density favours smaller charges, lowers a positive defect's levels and raises a negative one's. No value has vibrations or temperature. "], "members": [{"member": "H, 8.6 Å from the electrode's outer plane at interface 1, in the amorphous Al₂O₃", "note": "Its charge state is −1 in HSE06, LAK and r²SCAN. By a continuum model that is good to about a factor of two, with a charge of −1 its periodic copies raise the formation energy by roughly 0.1 eV, against a lone defect's between the same electrodes.", "HSE06": -0.63, "LAK": -0.76, "r²SCAN": -0.68}, {"member": "O, 8.6 Å from the electrode's outer plane at interface 1, in the amorphous Al₂O₃", "note": "Its charge state is −2 in HSE06, LAK and r²SCAN. In HSE06 and r²SCAN the bonding also changed over 5 Å from the defect (Al216–O254), which is particular to this model, and the bands' shifts include that dipole. By a continuum model that is good to about a factor of two, with a charge of −2 its periodic copies raise the formation energy by roughly 0.5 eV, against a lone defect's between the same electrodes.", "HSE06": -3.53, "LAK": -3.91, "r²SCAN": -3.83}], "agreement": {"margin": 0.05, "all methods": {"on_each_member's_sign": {"agree": 2, "disagree": 0}, "on_each_pair's_order": {"agree": 1, "disagree": 0}}, "LAK against HSE06": {"on_each_member's_sign": {"agree": 2, "disagree": 0}, "on_each_pair's_order": {"agree": 1, "disagree": 0}, "mean_difference": -0.255, "mean_absolute_difference_as_percent_of_the_mean_size": 12.3, "mean_absolute_difference_in_changes_between_members_as_percent_of_their_mean_size": 8.6}, "r²SCAN against HSE06": {"on_each_member's_sign": {"agree": 2, "disagree": 0}, "on_each_pair's_order": {"agree": 1, "disagree": 0}, "mean_difference": -0.175, "mean_absolute_difference_as_percent_of_the_mean_size": 8.4, "mean_absolute_difference_in_changes_between_members_as_percent_of_their_mean_size": 8.6}}}]}